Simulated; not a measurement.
{"formula": "Sr2Ca3Pd2", "space_group": "C2/m", "property": "electric field gradients and quadrupole couplings", "method": {"name": "r²SCAN", "program": "our DFT code", "known_error": "In our tests on 74 crystals, 83 quadrupole couplings of various elements lay typically 10% from the measured ones, and within 25% four times in five, though small ones can be far off."}, "notes": ["The gradients are for atoms at rest. Vzz is the tensor's principal value of largest size. A coupling is the size of eQVzz/h, for the isotope's tabulated quadrupole moment Q (Stone, IAEA, INDC(NDS)-0833, 2021). A site's number counts its element's sites in the structure's order.", "The gradient at Pd is what is left of large parts that cancel. In our repeats of gradients over 0.3 × 10²¹ V/m² that passed our other checks, our DFT code's and VASP's sizes differed by over a quarter at 3 of 36 sites of Pd and 12 of 55 of Pt."], "caution": "Some of these results are doubtful; see the notes after them.", "values": {"sites": {"Sr": {"Vzz_1e21_V_per_m2": 3.52, "asymmetry": 0.17, "isotope": "87Sr", "quadrupole_coupling_size_MHz": 26.0, "highest_NQR_line_MHz": 4.32}, "Ca1": {"Vzz_1e21_V_per_m2": 3.25, "asymmetry": 0.11, "Vzz_axis": "at 90° to its shortest bond (to Pd)", "isotope": "43Ca", "quadrupole_coupling_size_MHz": 3.21, "highest_NQR_line_MHz": 0.687}, "Ca2": {"Vzz_1e21_V_per_m2": 1.13, "asymmetry": 0.05, "Vzz_axis": "at 73° to its shortest bond (to Pd)", "isotope": "43Ca", "quadrupole_coupling_size_MHz": 1.12, "highest_NQR_line_MHz": 0.24}, "Pd": {"Vzz_1e21_V_per_m2": 4.12, "asymmetry": 0.27, "isotope": "105Pd", "quadrupole_coupling_size_MHz": 65.8, "highest_NQR_line_MHz": 19.4}}}, "structure": {"cell": {"a": 12.914, "b": 4.202, "c": 9.302, "beta": 114.77}, "sites": [["Sr", "4i", 0.3358, 0, 0.1999], ["Ca", "2a", 0, 0, 0], ["Ca", "4i", 0.1283, 0, 0.4273], ["Pd", "4i", 0.3352, 0, 0.7718]], "relaxed_in": "r²SCAN", "starting_structure": "a calculated one from the Alexandria database"}, "ground_state": {"method": "r²SCAN", "program": "our DFT code", "energy_above_hull_meV_per_atom": 23, "magnetic_order": "none"}, "notes_on_the_results": {"notes": ["At Sr and Pd, a coarser mesh of k-points may change the gradient by up to a quarter, or by 0.04 × 10²¹ V/m² where it is small."]}, "run_times": {"this_property": ["Our DFT code, r²SCAN single point with electric field gradients, 2 runs (7 atoms): 14 s (882 k-points) and 25 s (1,944 k-points) on 16 vCPUs (AMD EPYC)."]}}